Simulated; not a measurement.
{"material": "amorphous SiO₂/largely crystalline HfO₂ with an oxide layer of 50% Mo and 50% Pm", "family": "dipole layers between amorphous silica and largely crystalline hafnia", "design": {"dopant": "Mo", "codopant": "Pm", "share": 50}, "added_cations_1e14_per_cm2": {"Mo": 3.63, "Pm": 3.63}, "method": "Learned potentials made this structure. NEP89 quenched the two films, and PET-MAD relaxed them, and then, with every mass set to 25 u, melted the middle of the stack at 5000 K, held it at 3200 K for 4.5 ps, cooled it to 1400 K in 9 ps and then to 100 K, and relaxed it. r²SCAN in our DFT code at 500 eV (PAW, Γ point, dipole correction) then relaxed it for up to 12 steps, towards 0.12 eV/Å. Atoms tagged 0 stayed where the potentials put them, and those tagged 2 moved as one body. The undoped stacks' and crystalline oxides' values were calculated beforehand in our DFT code, with the same PAW files. A threshold shift is the vacuum step of a blank, which is the same stack with a layer of HfO₂, less this stack's. The learned potential is poor for open 4f shells, so it melted La in place of Pm, and only the DFT relaxation tells the two apart. There Pm is trivalent, with its 4f electrons held in the core, so their levels are left out of the gap.", "check_against_measurements": "This method missed its check: for six elements, differences between mean shifts were 0.32 V off, where 0.25 was allowed and predicting no change gives 0.44. That supports a large change's direction, and not its size. The other quantities are unchecked. No measured shift was compared for Mo. No measured shift was compared for Pm.", "limits": "There is no silicon channel, gate metal or fixed charge, and the layer was put at the interface by hand. The potentials have no explicit long-range electrostatics. PET-MAD's energies favour large dipoles more than r²SCAN's do, so it probably exaggerates differences between layers. The slab's free faces can set its gap. The melt's height is fixed by an assumed volume for each oxide, which the added thickness mostly repeats.", "note": "This is one small glass. Its step scatters from glass to glass by 0.6 to 1.2 V, depending on the layer, so only the mean of many is a prediction. A state's shares are as our DFT code divides it among the atoms, and another division would give other shares.", "caution": "Some of these results are doubtful; see the notes after them.", "zero_of_the_shifts": "The blank only adds HfO₂ to HfO₂, which should shift nothing, yet its vacuum step lies 0.26 ± 0.05 V from that of the stack with no layer, for an unknown cause. So the zero of these shifts is unsure by about that much, and those from the blank were mostly more negative than the measured ones.", "threshold_shift_of_all_cells_V": {"mean": -0.366, "standard_error": 0.074, "cells": 124, "mean_from_the_stack_with_no_layer": -0.095}, "r2SCAN": {"vacuum_step_hafnia_less_silica_eV": -0.815, "slab_gap_eV": 2.007, "highest_filled_state_shares": {"O": 0.95, "Si": 0.01, "Hf": 0.04, "Mo": 0.0, "Pm": 0.0}, "lowest_empty_state_shares": {"O": 0.41, "Si": 0.0, "Hf": 0.01, "Mo": 0.56, "Pm": 0.02}, "threshold_shift_V": -0.287, "largest_force_left_eV_per_angstrom": 1.774, "dopants": {"Mo": {"effective_coordination_number": 3.88, "oxygen_bond_angstrom": 1.786, "share_of_its_oxygens_on_Si": 0.0, "share_of_its_oxygens_on_Hf": 0.53}, "Pm": {"effective_coordination_number": 5.59, "oxygen_bond_angstrom": 2.375, "share_of_its_oxygens_on_Si": 0.4, "share_of_its_oxygens_on_Hf": 0.3}}, "Si_O_Si_bridges": 43, "oxygens_on_one_Si": 10, "O_O_bonds": 0}, "structure_from_the_learned_potentials": {"cell_angstrom": [10.5, 10.5, 30.0], "elements": "O Si O Si O O Si Si O Si O Si O O O O Si O O O O Si Si O O O Si O O O O O Si O O O O Si O O O O Si O O Si Si Si O O O Si O O Si O O O O O O Si Si O O O O O Si Si Si Si O O O O O Hf O Hf O Hf O O O O Hf O O O Hf O O O Hf Hf O O O O O Hf O O O Hf O O O O O Hf Hf Hf Hf Hf Hf O O Hf O O O O Hf Hf O Hf O O Hf O Hf O O O O Hf Hf Hf O O O O Mo O O O O O Pm O Mo Pm O O O Mo O Pm Mo O O O O O O Pm O O", "tags": "11000111100000111010100001100110101010001001010000001100100111111111110012121112111122121221121111122122122212211212212221221212222211112212121111111111111111111111111111", "positions_angstrom": [[2.34, 0.435, 13.487], [6.767, 2.106, 11.129], [5.775, 4.204, 5.496], [0.482, 7.724, 6.14], [7.397, 4.171, 7.506], [2.881, 3.566, 9.831], [5.755, 10.062, 10.938], [0.735, 6.841, 17.969], [6.443, 3.411, 12.039], [7.151, 4.893, 6.06], [1.87, 5.605, 8.375], [2.647, 4.184, 8.385], [4.549, 8.046, 6.398], [10.038, 4.964, 7.371], [6.931, 2.576, 9.589], [6.91, 5.271, 10.261], [6.151, 6.605, 9.833], [0.224, 9.252, 5.595], [7.384, 7.735, 9.832], [6.677, 8.81, 7.51], [5.497, 1.118, 11.344], [1.114, 0.074, 6.048], [10.056, 5.0, 5.74], [2.691, 8.866, 8.301], [0.391, 0.531, 7.416], [0.848, 4.21, 11.416], [2.41, 3.881, 11.326], [0.072, 7.45, 7.715], [1.223, 1.496, 5.267], [10.166, 5.968, 9.897], [0.272, 1.19, 12.066], [8.544, 4.627, 5.236], [2.942, 9.113, 9.932], [0.797, 4.043, 5.26], [2.588, 2.405, 12.053], [3.434, 2.932, 5.551], [6.893, 10.235, 9.757], [5.918, 7.465, 7.029], [4.088, 4.281, 7.65], [10.306, 6.548, 5.258], [3.397, 4.929, 16.285], [8.363, 1.619, 7.601], [0.286, 5.98, 8.396], [8.845, 4.364, 11.68], [2.669, 10.062, 6.101], [7.266, 4.767, 11.757], [9.507, 0.617, 8.224], [7.537, 9.067, 8.856], [5.611, 6.534, 8.321], [2.092, 7.518, 6.088], [8.942, 9.605, 8.328], [4.738, 3.371, 6.454], [8.137, 1.452, 11.704], [9.83, 1.15, 9.704], [7.131, 2.637, 7.991], [1.788, 3.089, 7.513], [2.592, 7.745, 10.773], [5.706, 2.26, 7.224], [6.842, 6.506, 6.092], [3.568, 7.293, 13.268], [4.501, 9.461, 10.105], [9.479, 0.674, 11.215], [3.572, 6.815, 11.739], [6.952, 5.874, 12.876], [8.391, 6.784, 15.207], [4.995, 6.857, 10.921], [6.258, 9.181, 12.163], [2.191, 10.381, 10.728], [1.846, 0.877, 11.982], [10.159, 5.293, 11.388], [1.808, 2.898, 5.876], [3.081, 8.616, 6.735], [2.152, 0.166, 21.132], [2.063, 9.008, 24.76], [9.086, 5.384, 21.068], [5.564, 9.006, 24.756], [2.254, 9.237, 17.008], [9.052, 4.242, 19.228], [9.039, 0.202, 21.116], [3.814, 2.609, 24.323], [4.254, 2.72, 18.732], [3.746, 1.609, 20.551], [4.274, 8.2, 19.585], [10.477, 5.692, 18.876], [3.816, 4.078, 22.932], [7.316, 4.077, 22.941], [5.674, 4.175, 19.365], [2.072, 6.565, 24.705], [7.665, 3.859, 14.983], [0.313, 4.081, 22.944], [7.313, 2.604, 24.327], [7.667, 9.227, 14.901], [5.654, 2.777, 20.824], [9.063, 6.564, 24.712], [3.508, 6.502, 20.366], [0.53, 1.408, 20.67], [7.234, 1.523, 16.397], [5.644, 0.206, 21.035], [9.145, 3.84, 17.153], [2.067, 3.757, 24.752], [7.318, 1.352, 22.741], [5.58, 9.658, 19.29], [3.822, 6.607, 22.746], [0.306, 1.355, 22.746], [1.923, 5.452, 21.119], [5.566, 5.196, 23.229], [0.311, 9.327, 22.947], [7.316, 6.605, 22.75], [5.55, 5.685, 20.958], [3.812, 9.326, 22.94], [9.062, 3.756, 24.76], [0.382, 6.804, 20.722], [2.744, 2.364, 14.408], [3.815, 7.858, 24.333], [2.203, 9.259, 19.038], [0.313, 7.86, 24.34], [9.064, 5.197, 23.236], [0.376, 0.046, 19.19], [5.565, 1.313, 24.692], [7.314, 7.857, 24.337], [3.812, 1.352, 22.741], [2.046, 2.613, 20.429], [7.316, 9.324, 22.942], [5.565, 6.562, 24.706], [9.041, 9.44, 19.468], [0.312, 2.609, 24.33], [1.97, 8.002, 20.734], [5.565, 10.44, 23.223], [0.316, 6.607, 22.755], [9.062, 9.008, 24.764], [2.062, 10.444, 23.229], [5.561, 3.755, 24.753], [7.458, 6.724, 20.68], [3.025, 2.202, 16.374], [7.455, 0.267, 19.116], [9.159, 7.962, 20.893], [2.062, 1.317, 24.697], [9.062, 10.444, 23.23], [7.416, 1.603, 20.578], [2.067, 5.197, 23.23], [1.158, 3.481, 14.438], [9.06, 1.314, 24.704], [3.742, 0.172, 19.1], [7.37, 2.949, 18.856], [9.267, 8.212, 15.786], [0.197, 6.887, 16.428], [9.34, 2.662, 20.416], [3.207, 5.196, 11.818], [8.9, 9.02, 17.298], [7.096, 8.29, 19.538], [8.198, 8.085, 12.539], [4.711, 10.265, 14.766], [3.11, 3.684, 17.502], [9.958, 4.795, 14.712], [1.481, 3.807, 17.948], [10.148, 6.293, 12.656], [3.957, 5.127, 18.944], [7.442, 3.185, 16.641], [7.406, 5.442, 19.118], [5.323, 5.214, 14.643], [5.922, 9.287, 15.537], [4.276, 3.433, 14.054], [0.15, 8.113, 18.843], [5.241, 7.681, 15.466], [9.33, 9.596, 11.416], [10.356, 8.904, 14.6], [5.924, 4.121, 17.016], [2.546, 8.869, 14.882], [5.837, 9.68, 17.238], [2.263, 6.943, 18.401]]}, "structure_after_r2SCAN": {"cell_angstrom": [10.5, 10.5, 30.0], "elements": "O Si O Si O O Si Si O Si O Si O O O O Si O O O O Si Si O O O Si O O O O O Si O O O O Si O O O O Si O O Si Si Si O O O Si O O Si O O O O O O Si Si O O O O O Si Si Si Si O O O O O Hf O Hf O Hf O O O O Hf O O O Hf O O O Hf Hf O O O O O Hf O O O Hf O O O O O Hf Hf Hf Hf Hf Hf O O Hf O O O O Hf Hf O Hf O O Hf O Hf O O O O Hf Hf Hf O O O O Mo O O O O O Pm O Mo Pm O O O Mo O Pm Mo O O O O O O Pm O O", "tags": "11000111100000111010100001100110101010001001010000001100100111111111110012121112111122121221121111122122122212211212212221221212222211112212121111111111111111111111111111", "positions_angstrom": [[2.523, 0.521, 13.387], [6.816, 2.104, 11.14], [5.775, 4.204, 5.496], [0.482, 7.724, 6.14], [7.397, 4.171, 7.506], [2.944, 3.569, 9.804], [5.788, 10.052, 10.994], [1.59, 7.458, 17.217], [6.492, 3.42, 12.017], [7.151, 4.893, 6.06], [1.87, 5.605, 8.375], [2.647, 4.184, 8.385], [4.549, 8.046, 6.398], [10.038, 4.964, 7.371], [6.925, 2.536, 9.583], [6.938, 5.22, 10.204], [6.202, 6.559, 9.803], [0.224, 9.252, 5.595], [7.417, 7.711, 9.823], [6.677, 8.81, 7.51], [5.562, 1.1, 11.406], [1.114, 0.074, 6.048], [10.056, 5.0, 5.74], [2.691, 8.866, 8.301], [0.391, 0.531, 7.416], [0.856, 4.17, 11.255], [2.423, 3.878, 11.282], [0.072, 7.45, 7.715], [1.223, 1.496, 5.267], [10.115, 5.994, 9.842], [0.33, 1.189, 12.043], [8.544, 4.627, 5.236], [2.964, 9.141, 9.93], [0.797, 4.043, 5.26], [2.667, 2.422, 11.967], [3.434, 2.932, 5.551], [6.908, 10.191, 9.808], [5.918, 7.465, 7.029], [4.088, 4.281, 7.65], [10.306, 6.548, 5.258], [3.502, 5.18, 16.142], [8.363, 1.619, 7.601], [0.286, 5.98, 8.396], [8.867, 4.369, 11.56], [2.669, 10.062, 6.101], [7.309, 4.764, 11.724], [9.507, 0.617, 8.224], [7.537, 9.067, 8.856], [5.611, 6.534, 8.321], [2.092, 7.518, 6.088], [8.942, 9.605, 8.328], [4.738, 3.371, 6.454], [8.194, 1.465, 11.693], [9.854, 1.159, 9.688], [7.131, 2.637, 7.991], [1.788, 3.089, 7.513], [2.643, 7.798, 10.841], [5.706, 2.26, 7.224], [6.842, 6.506, 6.092], [3.806, 7.171, 13.244], [4.526, 9.465, 10.169], [9.531, 0.679, 11.201], [3.644, 6.79, 11.69], [6.956, 5.94, 12.756], [9.166, 7.375, 14.74], [5.022, 6.825, 10.843], [6.282, 9.186, 12.265], [2.205, 10.414, 10.67], [1.91, 0.921, 11.939], [10.181, 5.246, 11.285], [1.808, 2.898, 5.876], [3.081, 8.616, 6.735], [3.072, 0.698, 20.338], [2.987, 9.5, 23.968], [10.061, 5.86, 20.28], [6.488, 9.498, 23.964], [3.17, 9.509, 16.513], [10.041, 4.673, 18.421], [9.924, 0.691, 20.346], [4.738, 3.1, 23.53], [5.068, 3.167, 17.981], [4.77, 2.035, 19.769], [5.137, 8.685, 18.809], [11.001, 6.474, 17.943], [4.74, 4.57, 22.139], [8.24, 4.569, 22.148], [6.525, 4.674, 18.553], [2.996, 7.057, 23.913], [8.666, 4.418, 14.34], [1.237, 4.573, 22.152], [8.237, 3.096, 23.535], [8.232, 9.734, 14.053], [6.566, 3.264, 20.025], [9.987, 7.056, 23.92], [4.42, 7.009, 19.719], [1.443, 2.027, 19.871], [7.916, 2.083, 15.536], [6.546, 0.656, 20.227], [10.002, 4.231, 16.436], [2.991, 4.249, 23.96], [8.242, 1.844, 21.949], [6.508, 10.104, 18.429], [4.746, 7.098, 21.954], [1.23, 1.847, 21.954], [2.817, 5.919, 20.376], [6.49, 5.687, 22.436], [1.235, 9.818, 22.154], [8.24, 7.096, 21.958], [6.478, 6.187, 20.172], [4.736, 9.818, 22.148], [9.986, 4.247, 23.968], [1.318, 7.276, 19.896], [2.991, 2.473, 14.35], [4.739, 8.349, 23.541], [3.113, 9.815, 18.502], [1.237, 8.352, 23.548], [9.988, 5.688, 22.444], [1.264, 0.666, 18.46], [6.489, 1.804, 23.9], [8.238, 8.348, 23.544], [4.736, 1.843, 21.948], [3.081, 3.075, 19.507], [8.24, 9.816, 22.15], [6.489, 7.054, 23.914], [9.953, 9.945, 18.747], [1.236, 3.1, 23.538], [2.88, 8.525, 20.134], [6.489, 10.932, 22.431], [1.24, 7.099, 21.962], [9.986, 9.499, 23.972], [2.986, 10.935, 22.437], [6.485, 4.246, 23.961], [8.41, 7.158, 19.866], [3.038, 2.597, 16.402], [8.341, 0.748, 18.321], [10.094, 8.433, 20.096], [2.986, 1.808, 23.905], [9.986, 10.936, 22.438], [8.32, 2.087, 19.778], [2.991, 5.689, 22.438], [1.617, 3.777, 14.081], [9.984, 1.805, 23.911], [4.707, 0.646, 18.302], [8.248, 3.418, 18.042], [9.718, 8.997, 14.996], [1.359, 7.398, 15.621], [10.183, 3.141, 19.726], [3.175, 5.222, 11.764], [9.679, 9.569, 16.616], [7.99, 8.763, 18.788], [8.351, 7.901, 12.26], [4.899, 10.505, 14.282], [3.361, 4.046, 17.464], [10.812, 5.433, 14.609], [1.659, 4.254, 17.96], [10.284, 6.365, 12.427], [4.677, 5.485, 18.415], [8.209, 3.707, 15.902], [8.304, 5.866, 18.353], [5.25, 5.543, 14.453], [6.329, 9.621, 14.638], [4.51, 3.519, 14.023], [1.139, 8.779, 18.1], [5.878, 7.974, 14.859], [9.34, 9.606, 11.343], [11.035, 9.4, 13.958], [6.668, 4.709, 16.283], [2.888, 9.008, 14.487], [6.64, 10.072, 16.313], [2.936, 7.177, 18.028]]}, "notes_on_the_results": {"known_limit": "Where our DFT code holds a lanthanide's 4f shell in the core, it uses pslibrary's PAW files with an added f projector. That projector was set by agreement with VASP, so a repeat in VASP isn't wholly independent. "}, "run_times": ["melt and quench of 2 cells with the learned potential PET-MAD, 64 runs (170 atoms): 2,472 to 7,018 s each on 4 vCPUs (AMD EPYC, Intel Xeon).", "r²SCAN relaxation in our DFT code, 126 runs (170 atoms): 130 to 1,284 s each on 16 vCPUs (AMD EPYC, Intel Xeon).", "HSE06 single point in our DFT code, 4 runs (170 atoms): 498 to 1,972 s each on 16 vCPUs (AMD EPYC, Intel Xeon)."]}